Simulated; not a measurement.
{"formula": "Y5Si3", "space_group": "P6_3/mcm", "property": "relaxed structure and ground state", "method": {"name": "HSEsol", "program": "dft", "in_general": "The crystal is relaxed with density functional theory in a plane-wave PAW code, using HSEsol, a hybrid of PBEsol with a quarter of exact exchange at short range, with spin. DFT starts from a learned potential's guess (PET-MAD or PET-OMat) where that lies near the starting structure, and from the starting structure too where the guess goes far. A few collinear magnetic orders are tried wherever a moment survives, and the relaxation keeps the starting symmetry unless such an order lowers it. All this is at 0 K, for perfectly ordered crystals, without zero-point energy, spin–orbit coupling, a Hubbard U or long-range dispersion forces. Here r²SCAN relaxes each crystal first and searches its magnetic orders. HSEsol then relaxes it again on a coarser k-mesh, and its energy is corrected to the usual mesh by the change that r²SCAN shows between the two. In HSE06, where we tested it, that leaves an error of about 2 meV per atom in an insulator, and up to 20 in a metal. Where both functionals give a crystal no moments and a gap of over 0.15 eV, and r²SCAN shows that the coarser mesh displaces its structure, that is corrected in the same way.", "caveats": ["HSEsol keeps HSE06's screening length, which HSE06's authors chose partly by its agreement with 13 solids' measured band gaps."]}, "notes": ["HSEsol began from r²SCAN's result, and ran on a coarser k-mesh. Its energy is corrected to the usual mesh by the change that r²SCAN shows between the two, which in a metal leaves it uncertain by 5 to 20 meV per atom."], "structure": {"cell": {"a": 8.383, "c": 6.317}, "sites": [["Y", "4d", "1/3", "2/3", 0], ["Y", "6g", 0.2429, 0, 0.25], ["Si", "6g", 0.6055, 0, 0.25]], "relaxed_in": "HSEsol", "starting_structure": "a calculated one from the Materials Project", "before_relaxation": {"space_group": "P6_3/mcm", "cell": {"a": 8.453, "c": 6.401}, "sites": [["Y", "4d", "1/3", "2/3", 0], ["Y", "6g", 0.2434, 0, 0.25], ["Si", "6g", 0.6061, 0, 0.25]]}}, "values": {"volume_Å3_per_atom": 24.03, "density_g_per_cm3": 4.57, "formation_energy_eV_per_atom": -0.834, "band_gap_eV": 0.0, "magnetic_order": "none"}, "notes_on_the_results": {"notes": ["Relaxed Y₅Si₃: space group P6_3/mcm, 16 atoms in the primitive cell, 24.03 Å³ per atom, 4.57 g/cm³", "Neighbours: Y1 has 6 Si at 3.02 Å and 8 Y (2 at 3.16 and 6 at 3.60 Å). Y2 has 5 Si (2 at 2.89, 1 at 3.04 and 2 at 3.40 Å) and 6 Y (2 at 3.53 and 4 at 3.60 Å). Si has 9 Y (7 at 2.89 to 3.04 and 2 at 3.40 Å). The shortest Si–Si distance is 3.62 Å.", "Formation energy: −0.834 eV per atom, from hcp Y (space group P6_3/mmc, ferromagnetic in the lowest state that our search found in HSEsol, unlike the real metal) and Si (space group Fd-3m).", "Magnetism: no moments. No lower state with moments came from a search in r²SCAN.", "r²SCAN had relaxed the crystal to 24.76 Å³ per atom.", "Band gap (HSEsol): none, so it is a metal."]}, "run_times": {"this_calculation": ["r²SCAN single point, 13 runs: from 8 s (16 atoms, 36 k-points) to 2.8 min (32 atoms, 75 k-points, spin-polarised, light settings) on 4 vCPUs, summing to 9.7 min.", "r²SCAN relaxation (16 atoms, 150 k-points, 4 steps): 59 s on 4 vCPUs (AMD EPYC 7R43).", "HSEsol relaxation (16 atoms, 36 k-points, 5 steps): 3.5 min on 16 vCPUs (AMD EPYC).", "Together these used 98 vCPU-minutes."]}}